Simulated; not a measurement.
{"material": "Ti₂Cu₃ on BeTe(001)", "family": "metallic compounds on III–V and II–VI semiconductors", "design": {"semiconductor": "BeTe", "face": "(001)", "contact": "Ti2Cu3"}, "name": "Ti₂Cu₃ on BeTe(001)", "semiconductor": "BeTe", "semiconductor_face": "(001)", "contact": "Ti2Cu3", "contact_structure": "relaxed from COD 1525232", "contact_space_group": "P4/nmm", "spin": "none, so any magnetic order is left out", "terminating_element": null, "segregated_element": null, "method": "Periodic cells of alternating semiconductor and contact, each with two interfaces and its own orientation of the contact, which takes the strain. The learned potential PET-MAD chose each cell's endings and arrangement. Our DFT code then relaxed all but the semiconductor's middle in r²SCAN (PAW, 480 eV). A barrier joins r²SCAN's Fermi level to the bulk's HSE06 band edges through the electrostatic potential in that middle, with spin–orbit coupling in the valence edge. It and the interface energy are means of the cell's two interfaces. The interface energy is against the bulk semiconductor and the strained contact, whose strain energy is the learned potential's, at the chemical potentials given, which are in the middle of any range that is left free, and against the pure element for any added atoms. That with no reservoir has each cell at the potentials that favour it least, of those that the two crystals allow. A relaxation has settled once its forces are under 0.12 eV/Å and the next step promises under 0.03 eV, or once they are under 0.35 eV/Å and two steps have gained under 0.03 eV.", "check_against_measurements": {"summary": "This method failed its comparison with measurements on such contacts. Against 47 published barriers of cleanly laid contacts on III–V crystals, nearly all pure metals and two on an antimony-covered face, it was 0.30 eV off (root mean square), and 0.19 eV too low on average. The difference between two contacts on one crystal was 0.22 eV off, which is worse than the 0.17 eV of predicting none, though the difference between two semiconductors under one metal did beat that. These compounds, the ordered alloys and interface energies are unchecked. So these values are this method's, and aren't known to be a real contact's.", "properties": {}}, "notes": ["every interface is clean and at 0 K; the search lets the outer 3 to 4 Å of each crystal mix, which for a reactive metal can take up most or all of the contact, as that may be only 11 Å thick", "the search is short and can miss the lowest arrangement, and the barriers have no image lowering or band bending", "the k-mesh is shifted to leave out the zone's centre, so states at a band's very edge aren't sampled; a negative barrier means that the Fermi level lies in the band, and its size is rough", "VASP supplied the band edges' small steps from the k-mesh to the true extrema, and the spin–orbit shift", "the comparison with measurements above has no II–VI crystal; in a separate one, electron barriers on ZnS, ZnTe and CdTe were nearly 0.4 eV too low"], "caution": "Some of these results are doubtful; see the notes after them.", "electron_barrier_eV": 1.39, "hole_barrier_eV": 1.02, "hse06_band_gap_eV": 2.41, "interface_energy_J_per_m2": 0.5, "interface_energy_with_no_reservoir_J_per_m2": 1.09, "values_are": "means over the cells", "cells_without_a_result": 0, "barrier_standard_error_eV": 0.22, "barrier_standard_error_is": "from the difference between a cell's two interfaces", "chemical_potentials_against_the_elements_eV": {"Be": -0.47, "Te": -0.47, "Ti": -0.16, "Cu": -0.11}, "cells": [{"contact_face": "(001)", "contact_strains_percent": [1.3, 1.3], "area_angstrom2": 80.1, "formula": "Be40Cu48Te47Ti48", "electron_barrier_eV": 1.51, "hole_barrier_eV": 0.9, "interface_energy_J_per_m2": 0.57, "rough_electron_barriers_at_the_semiconductors_upper_and_lower_faces_from_the_field_in_its_middle_eV": [1.13, 1.89], "k_mesh": [4, 4, 1], "largest_force_eV_per_angstrom": 0.183, "relaxation_settled": true, "thickest_mixed_layer_angstrom": 0.0, "contact_atoms": 96, "contact_atoms_over_3.6_angstrom_from_the_semiconductors": 74, "structure_from_the_learned_potential": {"lattice_angstrom": [[4.002, 8.005, 0.0], [-8.005, 4.002, 0.0], [-0.881, 4.083, 42.666]], "species": ["Cu", "Cu", "Cu", "Cu", "Cu", "Cu", "Cu", "Cu", "Ti", "Ti", "Ti", "Ti", "Ti", "Ti", "Ti", "Ti", "Ti", "Ti", "Ti", "Ti", "Ti", "Ti", "Ti", "Ti", "Be", "Te", "Te", "Te", "Te", "Te", "Te", "Be", "Be", "Be", "Be", "Te", "Te", "Te", "Te", "Te", "Be", "Be", "Be", "Be", "Be", "Te", "Te", "Te", "Te", "Te", "Be", "Be", "Be", "Be", "Be", "Te", "Te", "Te", "Te", "Te", "Be", "Be", "Be", "Be", "Be", "Te", "Te", "Te", "Te", "Te", "Be", "Be", "Be", "Be", "Be", "Te", "Te", "Te", "Te", "Te", "Be", "Be", "Be", "Be", "Be", "Te", "Te", "Te", "Te", "Te", "Be", "Be", "Be", "Be", "Be", "Te", "Te", "Te", "Te", "Te", "Be", "Be", "Be", "Be", "Be", "Te", "Te", "Te", "Te", "Te", "Te", "Ti", "Ti", "Ti", "Ti", "Ti", "Ti", "Ti", "Ti", "Ti", "Ti", "Ti", "Ti", "Ti", "Ti", "Ti", "Ti", "Cu", "Cu", "Cu", "Cu", "Cu", "Cu", "Cu", "Cu", "Cu", "Cu", "Cu", "Cu", "Cu", "Cu", "Cu", "Cu", "Ti", "Ti", "Ti", "Ti", "Ti", "Ti", "Ti", "Ti", "Cu", "Cu", "Cu", "Cu", "Cu", "Cu", "Cu", "Cu", "Cu", "Cu", "Cu", "Cu", "Cu", "Cu", "Cu", "Cu", "Ti", "Ti", "Ti", "Ti", "Ti", "Ti", "Ti", "Ti", "Cu", "Cu", "Cu", "Cu", "Cu", "Cu", "Cu", "Cu"], "cartesian_positions_angstrom": [[-2.892, 5.268, -16.833], [-2.053, 1.973, -16.83], [-6.019, 4.019, -16.804], [1.164, 3.315, -16.799], [-3.921, 8.034, -16.76], [0.122, 5.964, -16.762], [-0.921, 9.267, -16.751], [3.11, 7.256, -16.731], [-1.003, 4.009, -15.514], [-1.923, 7.16, -15.416], [0.103, 1.21, -15.479], [-3.947, 3.211, -15.442], [-4.932, 6.107, -15.413], [1.05, 8.123, -15.283], [-2.946, 10.16, -15.232], [2.217, 5.149, -15.266], [0.024, 5.942, -13.938], [-2.88, 5.038, -13.704], [0.93, 3.071, -13.708], [-0.885, 9.255, -13.686], [-1.971, 2.167, -13.63], [-5.816, 4.361, -13.562], [3.111, 7.385, -13.561], [-3.871, 7.924, -13.412], [0.881, 8.005, -12.615], [1.92, 5.181, -12.246], [-2.9, 10.249, -12.081], [-1.41, 6.959, -12.022], [-0.03, 1.66, -11.476], [-4.362, 5.886, -11.315], [-3.597, 2.013, -11.201], [-1.74, 10.047, -9.86], [-2.343, 6.075, -9.848], [-6.194, 5.964, -9.723], [-1.766, 1.937, -9.654], [1.947, 4.039, -8.576], [-1.927, 4.074, -8.513], [-2.042, 8.056, -8.493], [2.05, 7.891, -8.515], [-6.013, 3.954, -8.431], [0.076, 8.014, -7.108], [-4.111, 8.014, -7.113], [-3.957, 4.013, -7.069], [0.076, 4.029, -7.066], [3.933, 7.973, -7.03], [0.007, 10.011, -5.671], [-3.998, 6.014, -5.673], [-4.013, 9.98, -5.642], [0.0, 2.004, -5.66], [0.005, 6.022, -5.657], [2.001, 6.004, -4.245], [-2.001, 2.001, -4.245], [-2.001, 6.004, -4.245], [-2.001, 10.006, -4.245], [-6.004, 6.004, -4.245], [2.001, 8.005, -2.83], [-2.001, 4.002, -2.83], [-2.001, 8.005, -2.83], [-6.004, 4.002, -2.83], [-6.004, 8.005, -2.83], [-4.002, 8.005, -1.415], [0.0, 0.0, -1.415], [0.0, 4.002, -1.415], [0.0, 8.005, -1.415], [-4.002, 4.002, -1.415], [-4.002, 10.006, 0.0], [0.0, 2.001, 0.0], [0.0, 6.004, 0.0], [0.0, 10.006, 0.0], [-4.002, 6.004, 0.0], [-2.001, 6.004, 1.415], [-2.001, 10.006, 1.415], [-6.004, 6.004, 1.415], [2.001, 6.004, 1.415], [-2.001, 2.001, 1.415], [-2.001, 8.005, 2.83], [-6.004, 4.002, 2.83], [-6.004, 8.005, 2.83], [2.001, 8.005, 2.83], [-2.001, 4.002, 2.83], [0.0, 4.002, 4.245], [0.0, 8.005, 4.245], [-4.002, 4.002, 4.245], [-4.002, 8.005, 4.245], [4.002, 8.005, 4.245], [-0.008, 5.982, 5.65], [0.001, 10.014, 5.659], [-3.973, 6.008, 5.678], [-4.024, 10.003, 5.704], [-0.006, 2.007, 5.657], [-6.004, 6.019, 7.03], [-1.984, 10.044, 7.07], [-2.005, 2.01, 7.061], [1.931, 5.944, 7.092], [-1.953, 6.007, 7.093], [1.896, 7.975, 8.441], [-5.995, 4.067, 8.462], [-1.955, 8.04, 8.506], [-1.947, 4.011, 8.532], [-5.992, 7.921, 8.577], [-4.06, 11.798, 9.727], [-3.98, 4.233, 9.857], [-3.911, 7.961, 9.925], [-0.026, 8.399, 9.949], [0.007, 3.509, 9.955], [-0.595, 1.52, 11.239], [-4.004, 9.952, 11.274], [-4.385, 2.479, 11.443], [-3.35, 6.054, 11.45], [0.243, 7.266, 12.148], [1.144, 4.084, 12.3], [-2.642, 1.432, 13.514], [-1.991, 8.341, 13.523], [2.403, 6.212, 13.549], [-1.068, 5.235, 13.55], [-2.712, 11.228, 13.589], [-3.867, 4.212, 13.669], [-4.735, 7.089, 13.698], [0.229, 2.013, 13.778], [0.187, 7.308, 15.168], [1.134, 4.214, 15.245], [-1.791, 3.276, 15.366], [-0.787, 10.148, 15.387], [3.207, 8.119, 15.39], [-3.776, 9.263, 15.395], [-5.766, 5.202, 15.438], [-2.852, 6.201, 15.436], [2.066, 6.1, 16.706], [-0.723, 5.408, 16.705], [1.324, 9.317, 16.735], [0.135, 2.096, 16.749], [-4.835, 7.354, 16.757], [-1.838, 8.127, 16.751], [-2.683, 11.273, 16.797], [-3.858, 4.082, 16.796], [-1.716, 3.387, 17.997], [3.193, 8.034, 18.004], [-5.747, 5.337, 18.042], [-0.791, 10.058, 18.019], [0.26, 7.397, 17.942], [1.072, 4.092, 17.968], [-3.784, 9.344, 18.004], [-2.911, 6.114, 18.014], [-3.845, 4.127, 19.368], [1.31, 9.303, 19.333], [0.147, 2.121, 19.353], [-2.714, 11.272, 19.366], [-1.863, 8.145, 19.335], [-0.781, 5.349, 19.321], [2.122, 6.134, 19.322], [-4.811, 7.318, 19.349], [-1.723, 3.405, 20.712], [3.188, 8.02, 20.71], [-5.751, 5.369, 20.72], [-0.796, 10.022, 20.708], [0.267, 7.409, 20.682], [1.072, 4.081, 20.691], [-3.764, 9.37, 20.689], [-2.916, 6.085, 20.689], [-3.909, 4.065, 21.945], [1.369, 9.362, 21.932], [0.092, 2.07, 21.946], [-2.658, 11.327, 21.943], [-1.897, 8.067, 21.917], [-0.75, 5.415, 21.919], [2.097, 6.07, 21.92], [-4.779, 7.38, 21.929], [-1.778, 3.331, 23.319], [3.211, 8.11, 23.314], [-5.793, 5.305, 23.316], [-0.794, 10.094, 23.296], [0.252, 7.333, 23.272], [1.116, 4.143, 23.282], [-3.772, 9.308, 23.265], [-2.891, 6.128, 23.265], [-3.92, 4.071, 24.656], [1.35, 9.342, 24.654], [0.098, 2.107, 24.688], [-2.659, 11.302, 24.644], [-1.887, 8.069, 24.58], [-0.762, 5.396, 24.61], [2.112, 6.094, 24.624], [-4.773, 7.36, 24.605]]}, "structure_relaxed_in_r2scan": {"lattice_angstrom": [[4.002, 8.005, 0.0], [-8.005, 4.002, 0.0], [-0.851, 4.051, 42.708]], "species": ["Cu", "Cu", "Cu", "Cu", "Cu", "Cu", "Cu", "Cu", "Ti", "Ti", "Ti", "Ti", "Ti", "Ti", "Ti", "Ti", "Ti", "Ti", "Ti", "Ti", "Ti", "Ti", "Ti", "Ti", "Be", "Te", "Te", "Te", "Te", "Te", "Te", "Be", "Be", "Be", "Be", "Te", "Te", "Te", "Te", "Te", "Be", "Be", "Be", "Be", "Be", "Te", "Te", "Te", "Te", "Te", "Be", "Be", "Be", "Be", "Be", "Te", "Te", "Te", "Te", "Te", "Be", "Be", "Be", "Be", "Be", "Te", "Te", "Te", "Te", "Te", "Be", "Be", "Be", "Be", "Be", "Te", "Te", "Te", "Te", "Te", "Be", "Be", "Be", "Be", "Be", "Te", "Te", "Te", "Te", "Te", "Be", "Be", "Be", "Be", "Be", "Te", "Te", "Te", "Te", "Te", "Be", "Be", "Be", "Be", "Be", "Te", "Te", "Te", "Te", "Te", "Te", "Ti", "Ti", "Ti", "Ti", "Ti", "Ti", "Ti", "Ti", "Ti", "Ti", "Ti", "Ti", "Ti", "Ti", "Ti", "Ti", "Cu", "Cu", "Cu", "Cu", "Cu", "Cu", "Cu", "Cu", "Cu", "Cu", "Cu", "Cu", "Cu", "Cu", "Cu", "Cu", "Ti", "Ti", "Ti", "Ti", "Ti", "Ti", "Ti", "Ti", "Cu", "Cu", "Cu", "Cu", "Cu", "Cu", "Cu", "Cu", "Cu", "Cu", "Cu", "Cu", "Cu", "Cu", "Cu", "Cu", "Ti", "Ti", "Ti", "Ti", "Ti", "Ti", "Ti", "Ti", "Cu", "Cu", "Cu", "Cu", "Cu", "Cu", "Cu", "Cu"], "cartesian_positions_angstrom": [[-2.956, 5.232, -16.824], [-2.04, 2.072, -16.817], [-6.0, 4.125, -16.793], [1.099, 3.284, -16.796], [-3.933, 8.136, -16.772], [0.108, 6.079, -16.75], [-0.945, 9.228, -16.74], [3.069, 7.224, -16.736], [-1.021, 4.079, -15.501], [-1.963, 7.177, -15.423], [0.069, 1.204, -15.441], [-3.978, 3.23, -15.431], [-4.956, 6.172, -15.392], [1.055, 8.178, -15.289], [-2.965, 10.188, -15.257], [2.177, 5.162, -15.281], [0.001, 5.99, -13.935], [-2.94, 5.076, -13.7], [0.908, 3.133, -13.73], [-0.902, 9.279, -13.704], [-1.99, 2.201, -13.645], [-5.857, 4.373, -13.588], [3.112, 7.367, -13.558], [-3.903, 7.958, -13.446], [0.881, 8.02, -12.592], [1.897, 5.222, -12.213], [-2.884, 10.257, -12.062], [-1.403, 6.988, -12.002], [-0.041, 1.654, -11.54], [-4.324, 5.862, -11.308], [-3.578, 2.04, -11.188], [-1.743, 10.031, -9.856], [-2.327, 6.068, -9.837], [-6.172, 5.949, -9.749], [-1.756, 1.92, -9.656], [1.952, 4.013, -8.57], [-1.914, 4.06, -8.509], [-2.035, 8.045, -8.476], [2.062, 7.884, -8.503], [-6.013, 3.949, -8.438], [0.084, 8.009, -7.103], [-4.1, 8.001, -7.106], [-3.957, 4.006, -7.076], [0.078, 4.016, -7.062], [3.943, 7.97, -7.022], [0.009, 10.006, -5.67], [-3.995, 6.005, -5.67], [-4.015, 9.974, -5.636], [0.003, 2.0, -5.649], [0.01, 6.018, -5.655], [2.001, 6.004, -4.245], [-2.001, 2.001, -4.245], [-2.001, 6.004, -4.245], [-2.001, 10.006, -4.245], [-6.004, 6.004, -4.245], [2.001, 8.005, -2.83], [-2.001, 4.002, -2.83], [-2.001, 8.005, -2.83], [-6.004, 4.002, -2.83], [-6.004, 8.005, -2.83], [-4.002, 8.005, -1.415], [0.0, 0.0, -1.415], [0.0, 4.002, -1.415], [0.0, 8.005, -1.415], [-4.002, 4.002, -1.415], [-4.002, 10.006, 0.0], [0.0, 2.001, 0.0], [0.0, 6.004, 0.0], [0.0, 10.006, 0.0], [-4.002, 6.004, 0.0], [-2.001, 6.004, 1.415], [-2.001, 10.006, 1.415], [-6.004, 6.004, 1.415], [2.001, 6.004, 1.415], [-2.001, 2.001, 1.415], [-2.001, 8.005, 2.83], [-6.004, 4.002, 2.83], [-6.004, 8.005, 2.83], [2.001, 8.005, 2.83], [-2.001, 4.002, 2.83], [0.0, 4.002, 4.245], [0.0, 8.005, 4.245], [-4.002, 4.002, 4.245], [-4.002, 8.005, 4.245], [4.002, 8.005, 4.245], [-0.008, 5.988, 5.641], [0.002, 10.021, 5.65], [-3.975, 6.015, 5.67], [-4.018, 10.008, 5.692], [-0.004, 2.013, 5.65], [-5.999, 6.028, 7.025], [-1.982, 10.058, 7.064], [-2.004, 2.021, 7.055], [1.941, 5.953, 7.074], [-1.958, 6.028, 7.085], [1.898, 7.984, 8.417], [-6.0, 4.08, 8.45], [-1.95, 8.067, 8.504], [-1.95, 4.037, 8.517], [-5.981, 7.94, 8.553], [-4.07, 11.846, 9.72], [-3.987, 4.24, 9.845], [-3.902, 8.008, 9.928], [-0.015, 8.392, 9.952], [0.02, 3.53, 9.922], [-0.621, 1.577, 11.195], [-4.009, 10.015, 11.244], [-4.379, 2.517, 11.468], [-3.382, 6.073, 11.424], [0.238, 7.273, 12.135], [1.184, 4.087, 12.277], [-2.647, 1.419, 13.534], [-1.972, 8.271, 13.579], [2.394, 6.225, 13.572], [-1.01, 5.195, 13.593], [-2.725, 11.186, 13.559], [-3.829, 4.252, 13.665], [-4.72, 7.079, 13.714], [0.222, 2.026, 13.742], [0.204, 7.283, 15.208], [1.168, 4.217, 15.272], [-1.794, 3.25, 15.366], [-0.788, 10.18, 15.339], [3.226, 8.15, 15.36], [-3.778, 9.234, 15.378], [-5.78, 5.164, 15.398], [-2.817, 6.204, 15.421], [2.124, 6.156, 16.696], [-0.737, 5.33, 16.705], [1.267, 9.261, 16.714], [0.193, 2.162, 16.727], [-4.844, 7.264, 16.734], [-1.796, 8.174, 16.735], [-2.723, 11.216, 16.774], [-3.832, 4.132, 16.776], [-1.732, 3.321, 17.993], [3.215, 8.115, 17.988], [-5.771, 5.269, 18.026], [-0.784, 10.116, 18.007], [0.249, 7.33, 17.953], [1.126, 4.147, 17.973], [-3.79, 9.272, 17.995], [-2.871, 6.15, 18.007], [-3.824, 4.154, 19.366], [1.288, 9.277, 19.334], [0.175, 2.158, 19.348], [-2.736, 11.237, 19.364], [-1.834, 8.165, 19.337], [-0.784, 5.31, 19.327], [2.163, 6.173, 19.322], [-4.813, 7.268, 19.342], [-1.735, 3.351, 20.724], [3.211, 8.092, 20.719], [-5.766, 5.305, 20.732], [-0.787, 10.078, 20.721], [0.251, 7.357, 20.698], [1.117, 4.14, 20.703], [-3.778, 9.308, 20.704], [-2.883, 6.129, 20.708], [-3.863, 4.11, 21.957], [1.33, 9.321, 21.946], [0.145, 2.13, 21.959], [-2.696, 11.276, 21.958], [-1.867, 8.118, 21.934], [-0.766, 5.364, 21.938], [2.135, 6.132, 21.932], [-4.796, 7.32, 21.942], [-1.774, 3.295, 23.342], [3.223, 8.157, 23.329], [-5.785, 5.263, 23.341], [-0.779, 10.136, 23.327], [0.235, 7.305, 23.304], [1.149, 4.186, 23.311], [-3.792, 9.272, 23.295], [-2.862, 6.161, 23.298], [-3.869, 4.125, 24.693], [1.31, 9.299, 24.691], [0.156, 2.164, 24.71], [-2.703, 11.255, 24.675], [-1.862, 8.137, 24.624], [-0.781, 5.342, 24.657], [2.145, 6.166, 24.664], [-4.788, 7.296, 24.645]]}}, {"contact_face": "(001)", "contact_strains_percent": [-4.5, -4.5], "area_angstrom2": 80.1, "formula": "Be40Cu72Te47Ti64", "electron_barrier_eV": 1.27, "hole_barrier_eV": 1.13, "interface_energy_J_per_m2": 0.43, "rough_electron_barriers_at_the_semiconductors_upper_and_lower_faces_from_the_field_in_its_middle_eV": [1.5, 1.05], "k_mesh": [4, 4, 1], "largest_force_eV_per_angstrom": 0.091, "relaxation_settled": true, "thickest_mixed_layer_angstrom": 0.7, "contact_atoms": 136, "contact_atoms_over_3.6_angstrom_from_the_semiconductors": 113, "structure_from_the_learned_potential": {"lattice_angstrom": [[4.002, 8.005, 0.0], [-8.005, 4.002, 0.0], [-0.002, 4.139, 48.699]], "species": ["Ti", "Ti", "Ti", "Ti", "Ti", "Ti", "Ti", "Ti", "Ti", "Ti", "Ti", "Ti", "Ti", "Ti", "Ti", "Ti", "Ti", "Ti", "Te", "Te", "Te", "Te", "Te", "Te", "Ti", "Be", "Be", "Be", "Be", "Be", "Te", "Te", "Te", "Te", "Te", "Be", "Be", "Be", "Be", "Be", "Te", "Te", "Te", "Te", "Te", "Be", "Be", "Be", "Be", "Be", "Te", "Te", "Te", "Te", "Te", "Be", "Be", "Be", "Be", "Be", "Te", "Te", "Te", "Te", "Te", "Be", "Be", "Be", "Be", "Be", "Te", "Te", "Te", "Te", "Te", "Be", "Be", "Be", "Be", "Be", "Te", "Te", "Te", "Te", "Te", "Be", "Be", "Be", "Be", "Be", "Te", "Te", "Te", "Te", "Te", "Be", "Be", "Be", "Be", "Be", "Te", "Te", "Te", "Te", "Te", "Te", "Ti", "Ti", "Ti", "Ti", "Ti", "Ti", "Ti", "Ti", "Ti", "Cu", "Cu", "Cu", "Cu", "Cu", "Cu", "Cu", "Cu", "Cu", "Cu", "Cu", "Cu", "Cu", "Cu", "Cu", "Cu", "Cu", "Cu", "Ti", "Ti", "Ti", "Ti", "Ti", "Ti", "Ti", "Ti", "Ti", "Ti", "Ti", "Ti", "Ti", "Ti", "Ti", "Ti", "Ti", "Ti", "Cu", "Cu", "Cu", "Cu", "Cu", "Cu", "Cu", "Cu", "Cu", "Cu", "Cu", "Cu", "Cu", "Cu", "Cu", "Cu", "Cu", "Cu", "Ti", "Ti", "Ti", "Ti", "Ti", "Ti", "Ti", "Ti", "Ti", "Cu", "Cu", "Cu", "Cu", "Cu", "Cu", "Cu", "Cu", "Cu", "Cu", "Cu", "Cu", "Cu", "Cu", "Cu", "Cu", "Cu", "Cu", "Ti", "Ti", "Ti", "Ti", "Ti", "Ti", "Ti", "Ti", "Ti", "Cu", "Cu", "Cu", "Cu", "Cu", "Cu", "Cu", "Cu", "Cu", "Cu", "Cu", "Cu", "Cu", "Cu", "Cu", "Cu", "Cu", "Cu"], "cartesian_positions_angstrom": [[-4.652, 2.537, -15.773], [-2.032, 1.199, -15.756], [-4.698, 9.195, -15.761], [-5.988, 6.572, -15.755], [-7.318, 3.874, -15.749], [-3.355, 5.22, -15.736], [0.672, 6.544, -15.73], [-0.693, 3.884, -15.701], [-2.009, 7.866, -15.697], [-0.001, 1.857, -13.979], [-2.689, 9.878, -13.971], [-1.339, 5.881, -13.904], [2.759, 7.169, -13.864], [-5.356, 4.536, -13.826], [1.266, 4.595, -13.802], [-0.003, 8.476, -13.791], [-2.688, 3.198, -13.772], [-4.021, 7.295, -13.767], [-1.761, 1.208, -11.973], [-0.948, 10.39, -11.962], [-6.265, 6.505, -11.948], [-3.099, 5.317, -11.845], [-4.184, 9.547, -11.533], [0.197, 6.281, -11.426], [-0.734, 3.624, -11.359], [-2.274, 10.03, -9.962], [-1.78, 5.948, -9.904], [2.074, 5.98, -9.887], [1.058, 2.174, -9.652], [-1.192, 1.894, -9.622], [-6.119, 4.051, -8.596], [-1.998, 8.003, -8.589], [-1.934, 3.972, -8.498], [2.082, 7.951, -8.43], [1.966, 4.047, -8.421], [-4.092, 4.014, -7.176], [-0.005, 8.025, -7.109], [-3.978, 7.98, -7.084], [-3.963, 11.964, -6.997], [0.007, 4.044, -6.976], [-0.01, 10.033, -5.723], [-4.001, 5.976, -5.708], [-3.983, 9.961, -5.645], [0.005, 1.997, -5.642], [-0.012, 6.053, -5.645], [2.001, 6.004, -4.245], [-2.001, 2.001, -4.245], [-2.001, 6.004, -4.245], [-2.001, 10.006, -4.245], [-6.004, 6.004, -4.245], [2.001, 8.005, -2.83], [-2.001, 4.002, -2.83], [-2.001, 8.005, -2.83], [-6.004, 4.002, -2.83], [-6.004, 8.005, -2.83], [-4.002, 8.005, -1.415], [0.0, 0.0, -1.415], [0.0, 4.002, -1.415], [0.0, 8.005, -1.415], [-4.002, 4.002, -1.415], [-4.002, 10.006, 0.0], [0.0, 2.001, 0.0], [0.0, 6.004, 0.0], [0.0, 10.006, 0.0], [-4.002, 6.004, 0.0], [-2.001, 6.004, 1.415], [-2.001, 10.006, 1.415], [-6.004, 6.004, 1.415], [2.001, 6.004, 1.415], [-2.001, 2.001, 1.415], [-2.001, 8.005, 2.83], [-6.004, 4.002, 2.83], [-6.004, 8.005, 2.83], [2.001, 8.005, 2.83], [-2.001, 4.002, 2.83], [0.0, 4.002, 4.245], [0.0, 8.005, 4.245], [-4.002, 4.002, 4.245], [-4.002, 8.005, 4.245], [4.002, 8.005, 4.245], [-0.001, 6.002, 5.649], [0.018, 10.009, 5.701], [-4.049, 5.988, 5.638], [-3.958, 10.019, 5.638], [-0.02, 1.996, 5.7], [2.05, 6.026, 7.002], [-2.055, 5.982, 7.001], [-6.021, 5.998, 7.098], [-1.987, 10.011, 7.097], [-2.002, 2.001, 7.159], [-5.959, 8.057, 8.44], [-2.051, 7.95, 8.441], [1.965, 7.931, 8.532], [-1.97, 4.073, 8.532], [-6.005, 4.0, 8.585], [0.094, 4.876, 9.617], [-0.101, 7.129, 9.619], [-4.007, 8.006, 9.886], [-4.057, 11.788, 9.91], [-3.953, 4.225, 9.913], [-4.395, 6.18, 11.507], [-3.624, 9.832, 11.509], [-0.506, 1.078, 11.913], [-3.514, 2.935, 11.925], [-0.594, 7.635, 11.935], [0.581, 4.377, 11.937], [-1.433, 9.88, 13.64], [-6.588, 6.126, 13.644], [1.295, 8.752, 13.723], [-1.305, 3.263, 13.727], [-2.714, 7.266, 13.726], [-5.31, 8.757, 13.733], [-4.016, 11.3, 13.9], [-4.003, 4.732, 13.908], [0.0, 6.008, 14.008], [-6.002, 3.988, 15.236], [-1.996, 5.267, 15.336], [1.993, 6.762, 15.339], [-3.315, 9.25, 15.346], [-4.705, 6.782, 15.346], [-3.422, 2.682, 15.358], [-0.608, 1.331, 15.359], [-0.687, 8.072, 15.394], [0.675, 3.931, 15.398], [-2.653, 7.266, 16.642], [-1.374, 3.297, 16.64], [-6.621, 5.937, 16.642], [1.349, 8.725, 16.644], [-5.369, 8.761, 16.644], [-4.049, 4.722, 16.656], [-3.964, 11.306, 16.66], [-1.391, 10.057, 16.66], [-0.001, 6.006, 16.685], [-0.672, 8.023, 18.186], [1.996, 6.694, 18.201], [-3.341, 9.319, 18.194], [-2.009, 5.322, 18.199], [0.658, 3.984, 18.181], [-4.682, 6.697, 18.192], [-3.354, 2.682, 18.199], [-0.662, 1.33, 18.196], [-6.008, 4.004, 18.215], [1.326, 8.683, 19.993], [-4.009, 11.339, 19.995], [-1.343, 10.006, 19.998], [-0.007, 6.005, 19.978], [-5.35, 8.679, 19.991], [-2.672, 7.337, 19.991], [-1.341, 3.333, 19.992], [-6.678, 6.009, 19.999], [-4.011, 4.679, 19.995], [-0.671, 8.007, 21.525], [1.99, 6.68, 21.522], [-3.344, 9.339, 21.526], [-2.003, 5.34, 21.522], [0.658, 4.011, 21.526], [-4.675, 6.683, 21.526], [-3.343, 2.678, 21.527], [-0.672, 1.337, 21.528], [-6.01, 4.008, 21.526], [1.326, 8.68, 22.836], [-4.011, 11.343, 22.835], [-1.342, 10.01, 22.835], [-0.007, 6.01, 22.835], [-5.347, 8.681, 22.836], [-2.674, 7.342, 22.836], [-1.341, 3.34, 22.836], [-6.677, 6.012, 22.836], [-4.009, 4.68, 22.835], [-0.675, 8.011, 24.329], [1.992, 6.678, 24.327], [-3.343, 9.345, 24.328], [-2.008, 5.344, 24.327], [0.659, 4.01, 24.329], [-4.678, 6.68, 24.328], [-3.344, 2.677, 24.327], [-0.674, 1.341, 24.328], [-6.012, 4.01, 24.327], [1.327, 8.68, 25.825], [-4.011, 11.347, 25.825], [-1.341, 10.014, 25.826], [-0.007, 6.01, 25.828], [-5.344, 8.68, 25.826], [-2.677, 7.344, 25.825], [-1.341, 3.344, 25.825], [-6.678, 6.012, 25.827], [-4.008, 4.68, 25.825], [-0.675, 8.012, 27.128], [1.99, 6.678, 27.128], [-3.342, 9.347, 27.127], [-2.006, 5.345, 27.129], [0.66, 4.012, 27.132], [-4.68, 6.68, 27.129], [-3.342, 2.678, 27.125], [-0.674, 1.345, 27.127], [-6.011, 4.012, 27.126], [1.325, 8.682, 28.622], [-4.012, 11.35, 28.621], [-1.34, 10.017, 28.63], [-0.009, 6.013, 28.64], [-5.344, 8.683, 28.629], [-2.678, 7.346, 28.624], [-1.343, 3.346, 28.629], [-6.681, 6.012, 28.637], [-4.01, 4.68, 28.624], [-0.679, 8.018, 30.122], [1.991, 6.688, 30.127], [-3.333, 9.352, 30.119], [-2.01, 5.349, 30.13], [0.662, 4.014, 30.129], [-4.677, 6.678, 30.127], [-3.343, 2.677, 30.119], [-0.682, 1.342, 30.123], [-6.009, 4.007, 30.118], [1.301, 8.685, 31.416], [-3.997, 11.348, 31.406], [-1.34, 10.017, 31.445], [-0.011, 6.028, 31.454], [-5.333, 8.692, 31.41], [-2.668, 7.36, 31.415], [-1.338, 3.346, 31.421], [-6.677, 5.997, 31.44], [-4.02, 4.664, 31.413]]}, "structure_relaxed_in_r2scan": {"lattice_angstrom": [[4.002, 8.005, 0.0], [-8.005, 4.002, 0.0], [0.013, 4.137, 48.633]], "species": ["Ti", "Ti", "Ti", "Ti", "Ti", "Ti", "Ti", "Ti", "Ti", "Ti", "Ti", "Ti", "Ti", "Ti", "Ti", "Ti", "Ti", "Ti", "Te", "Te", "Te", "Te", "Te", "Te", "Ti", "Be", "Be", "Be", "Be", "Be", "Te", "Te", "Te", "Te", "Te", "Be", "Be", "Be", "Be", "Be", "Te", "Te", "Te", "Te", "Te", "Be", "Be", "Be", "Be", "Be", "Te", "Te", "Te", "Te", "Te", "Be", "Be", "Be", "Be", "Be", "Te", "Te", "Te", "Te", "Te", "Be", "Be", "Be", "Be", "Be", "Te", "Te", "Te", "Te", "Te", "Be", "Be", "Be", "Be", "Be", "Te", "Te", "Te", "Te", "Te", "Be", "Be", "Be", "Be", "Be", "Te", "Te", "Te", "Te", "Te", "Be", "Be", "Be", "Be", "Be", "Te", "Te", "Te", "Te", "Te", "Te", "Ti", "Ti", "Ti", "Ti", "Ti", "Ti", "Ti", "Ti", "Ti", "Cu", "Cu", "Cu", "Cu", "Cu", "Cu", "Cu", "Cu", "Cu", "Cu", "Cu", "Cu", "Cu", "Cu", "Cu", "Cu", "Cu", "Cu", "Ti", "Ti", "Ti", "Ti", "Ti", "Ti", "Ti", "Ti", "Ti", "Ti", "Ti", "Ti", "Ti", "Ti", "Ti", "Ti", "Ti", "Ti", "Cu", "Cu", "Cu", "Cu", "Cu", "Cu", "Cu", "Cu", "Cu", "Cu", "Cu", "Cu", "Cu", "Cu", "Cu", "Cu", "Cu", "Cu", "Ti", "Ti", "Ti", "Ti", "Ti", "Ti", "Ti", "Ti", "Ti", "Cu", "Cu", "Cu", "Cu", "Cu", "Cu", "Cu", "Cu", "Cu", "Cu", "Cu", "Cu", "Cu", "Cu", "Cu", "Cu", "Cu", "Cu", "Ti", "Ti", "Ti", "Ti", "Ti", "Ti", "Ti", "Ti", "Ti", "Cu", "Cu", "Cu", "Cu", "Cu", "Cu", "Cu", "Cu", "Cu", "Cu", "Cu", "Cu", "Cu", "Cu", "Cu", "Cu", "Cu", "Cu"], "cartesian_positions_angstrom": [[-4.662, 2.528, -15.648], [-2.053, 1.194, -15.662], [-4.714, 9.19, -15.697], [-5.993, 6.572, -15.676], [-7.346, 3.866, -15.725], [-3.366, 5.221, -15.64], [0.67, 6.558, -15.687], [-0.707, 3.889, -15.662], [-2.021, 7.861, -15.645], [-0.014, 1.836, -13.986], [-2.766, 9.87, -13.944], [-1.305, 5.898, -13.888], [2.762, 7.172, -13.85], [-5.42, 4.54, -13.826], [1.283, 4.632, -13.829], [-0.029, 8.433, -13.771], [-2.68, 3.201, -13.756], [-4.003, 7.316, -13.744], [-1.771, 1.184, -11.984], [-0.948, 10.403, -12.022], [-6.289, 6.554, -11.963], [-3.111, 5.34, -11.863], [-4.154, 9.565, -11.433], [0.188, 6.268, -11.374], [-0.798, 3.627, -11.345], [-2.233, 10.038, -9.964], [-1.756, 5.918, -9.89], [2.064, 5.97, -9.866], [1.026, 2.189, -9.685], [-1.203, 1.888, -9.626], [-6.116, 4.071, -8.606], [-1.987, 7.992, -8.588], [-1.947, 3.96, -8.471], [2.077, 7.95, -8.418], [1.95, 4.035, -8.403], [-4.094, 4.016, -7.169], [-0.008, 8.015, -7.107], [-3.983, 7.983, -7.096], [-3.962, 11.958, -7.01], [0.004, 4.036, -6.97], [-0.016, 10.019, -5.714], [-3.998, 5.988, -5.699], [-3.982, 9.967, -5.641], [0.003, 1.986, -5.635], [-0.014, 6.047, -5.633], [2.001, 6.004, -4.245], [-2.001, 2.001, -4.245], [-2.001, 6.004, -4.245], [-2.001, 10.006, -4.245], [-6.004, 6.004, -4.245], [2.001, 8.005, -2.83], [-2.001, 4.002, -2.83], [-2.001, 8.005, -2.83], [-6.004, 4.002, -2.83], [-6.004, 8.005, -2.83], [-4.002, 8.005, -1.415], [0.0, 0.0, -1.415], [0.0, 4.002, -1.415], [0.0, 8.005, -1.415], [-4.002, 4.002, -1.415], [-4.002, 10.006, 0.0], [0.0, 2.001, 0.0], [0.0, 6.004, 0.0], [0.0, 10.006, 0.0], [-4.002, 6.004, 0.0], [-2.001, 6.004, 1.415], [-2.001, 10.006, 1.415], [-6.004, 6.004, 1.415], [2.001, 6.004, 1.415], [-2.001, 2.001, 1.415], [-2.001, 8.005, 2.83], [-6.004, 4.002, 2.83], [-6.004, 8.005, 2.83], [2.001, 8.005, 2.83], [-2.001, 4.002, 2.83], [0.0, 4.002, 4.245], [0.0, 8.005, 4.245], [-4.002, 4.002, 4.245], [-4.002, 8.005, 4.245], [4.002, 8.005, 4.245], [-0.005, 6.003, 5.646], [0.02, 10.008, 5.689], [-4.038, 5.99, 5.633], [-3.967, 10.02, 5.635], [-0.017, 1.999, 5.69], [2.045, 6.016, 7.011], [-2.051, 5.994, 7.016], [-6.016, 6.008, 7.096], [-1.987, 10.005, 7.094], [-2.001, 2.001, 7.154], [-5.969, 8.056, 8.444], [-2.043, 7.959, 8.445], [1.983, 7.938, 8.521], [-1.983, 4.069, 8.522], [-6.006, 4.004, 8.567], [0.065, 4.908, 9.606], [-0.07, 7.106, 9.604], [-4.007, 8.006, 9.9], [-4.041, 11.781, 9.904], [-3.967, 4.231, 9.902], [-4.392, 6.165, 11.504], [-3.622, 9.845, 11.506], [-0.517, 1.074, 11.924], [-3.493, 2.931, 11.924], [-0.565, 7.649, 11.928], [0.557, 4.362, 11.929], [-1.397, 9.924, 13.683], [-6.617, 6.09, 13.682], [1.31, 8.73, 13.754], [-1.321, 3.282, 13.753], [-2.691, 7.308, 13.704], [-5.323, 8.706, 13.705], [-3.999, 11.316, 13.891], [-4.015, 4.696, 13.889], [-0.006, 6.006, 13.977], [-6.009, 4.006, 15.234], [-2.022, 5.306, 15.294], [2.009, 6.706, 15.294], [-3.323, 9.256, 15.298], [-4.69, 6.757, 15.298], [-3.369, 2.664, 15.338], [-0.642, 1.344, 15.338], [-0.699, 8.065, 15.355], [0.689, 3.948, 15.355], [-2.665, 7.29, 16.616], [-1.351, 3.345, 16.608], [-6.634, 5.958, 16.607], [1.341, 8.668, 16.608], [-5.35, 8.724, 16.615], [-4.038, 4.7, 16.621], [-3.979, 11.314, 16.62], [-1.381, 10.059, 16.605], [-0.007, 6.006, 16.643], [-0.674, 8.021, 18.173], [1.997, 6.679, 18.177], [-3.337, 9.334, 18.176], [-2.01, 5.333, 18.178], [0.662, 3.993, 18.174], [-4.678, 6.681, 18.176], [-3.345, 2.674, 18.17], [-0.669, 1.335, 18.171], [-6.01, 4.005, 18.191], [1.329, 8.678, 19.951], [-4.01, 11.34, 19.955], [-1.339, 10.009, 19.961], [-0.006, 6.007, 19.945], [-5.345, 8.678, 19.953], [-2.671, 7.338, 19.952], [-1.341, 3.336, 19.952], [-6.677, 6.007, 19.962], [-4.007, 4.675, 19.955], [-0.67, 8.006, 21.521], [1.991, 6.677, 21.52], [-3.342, 9.338, 21.522], [-2.003, 5.338, 21.519], [0.658, 4.008, 21.522], [-4.675, 6.68, 21.521], [-3.34, 2.674, 21.524], [-0.675, 1.335, 21.524], [-6.01, 4.005, 21.523], [1.326, 8.677, 22.818], [-4.009, 11.34, 22.817], [-1.339, 10.008, 22.816], [-0.006, 6.008, 22.818], [-5.345, 8.679, 22.816], [-2.672, 7.339, 22.816], [-1.34, 3.339, 22.818], [-6.677, 6.009, 22.816], [-4.008, 4.677, 22.816], [-0.673, 8.008, 24.31], [1.993, 6.676, 24.308], [-3.34, 9.342, 24.306], [-2.006, 5.341, 24.308], [0.66, 4.008, 24.308], [-4.678, 6.677, 24.306], [-3.342, 2.674, 24.307], [-0.675, 1.338, 24.305], [-6.01, 4.006, 24.308], [1.325, 8.679, 25.842], [-4.011, 11.345, 25.839], [-1.337, 10.009, 25.842], [-0.006, 6.006, 25.844], [-5.344, 8.681, 25.839], [-2.676, 7.34, 25.841], [-1.338, 3.341, 25.84], [-6.682, 6.008, 25.838], [-4.007, 4.677, 25.84], [-0.674, 8.005, 27.107], [1.991, 6.677, 27.102], [-3.34, 9.346, 27.096], [-2.003, 5.341, 27.104], [0.663, 4.007, 27.106], [-4.685, 6.676, 27.095], [-3.339, 2.677, 27.101], [-0.674, 1.34, 27.099], [-6.01, 4.009, 27.099], [1.33, 8.678, 28.632], [-4.012, 11.346, 28.625], [-1.339, 10.014, 28.626], [-0.005, 6.006, 28.645], [-5.337, 8.68, 28.629], [-2.684, 7.341, 28.621], [-1.339, 3.341, 28.632], [-6.681, 6.007, 28.636], [-4.009, 4.68, 28.627], [-0.693, 8.006, 30.118], [1.99, 6.67, 30.141], [-3.327, 9.343, 30.126], [-2.009, 5.354, 30.136], [0.679, 4.011, 30.132], [-4.683, 6.681, 30.132], [-3.347, 2.68, 30.126], [-0.676, 1.338, 30.138], [-6.006, 4.001, 30.121], [1.294, 8.674, 31.4], [-3.99, 11.335, 31.396], [-1.343, 10.012, 31.426], [-0.014, 6.023, 31.446], [-5.316, 8.681, 31.423], [-2.684, 7.353, 31.421], [-1.334, 3.352, 31.396], [-6.662, 5.989, 31.426], [-4.024, 4.679, 31.405]]}}], "notes_on_the_results": {"notes": ["in cells 1 and 2 the two interfaces together are rich in the semiconductor's anions, as the search could choose among a face's endings and add atoms; a real contact with fewer to draw on could have another barrier", "the search could add or remove atoms at the chemical potentials given, as if from a reservoir, and the interface energy includes what that gained; had the two crystals been their only source, with pure elements left over, the same cells would give 1.09 J/m², or less if those elements reacted in turn"]}, "run_times": ["structure search with the learned potential PET-MAD, 2 runs (183 to 223 atoms): 1,226 to 1,243 s each on 16 vCPUs (AMD EPYC).", "r²SCAN relaxation in our DFT code (183 atoms): 711 s on 16 vCPUs (Intel Xeon).", "r²SCAN single point in our DFT code (183 atoms): 1,564 s on 60 vCPUs (Intel Xeon).", "r²SCAN relaxation in our DFT code (223 atoms): 407 s on 60 vCPUs (Intel Xeon).", "r²SCAN single point in our DFT code (223 atoms): 486 s on 60 vCPUs (AMD EPYC)."]}